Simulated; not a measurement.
{"formula": "ScCo6Ga5", "space_group": "Cmmm", "property": "plasma frequency and Fermi velocity", "method": {"name": "r²SCAN", "program": "The DFT code and BoltzTraP2 26.3.1", "known_error": "In our tests on 28 metals, its plasma frequencies missed the measured ones by 13% in the median and were mostly too high, most of all in the magnets Fe and FeSn, at 1.7 and 2.6 times the measured."}, "notes": ["BoltzTraP2 interpolated the bands from 240 irreducible k-points. The sums over the Fermi surface are at 300 K, without spin–orbit coupling. The plasma frequency is Drude's, unscreened. All electrons are taken to have one mean free path λ, which isn't calculated. Correlations that make electrons heavier are left out.", "These are the figures of the magnetic order that is given, and can change much with that order.", "The remaining notes are on the crystal's structure and ground state.", "r²SCAN puts the magnetic metals Cr, Fe and Co too low in energy beside many of their compounds, so one that has been made can seem unstable, most of all where that element is among its competing phases.", "r²SCAN can give a metal moments that are too large, or that the real one lacks, and can choose the wrong order."], "structure": {"cell": {"a": 4.134, "b": 12.415, "c": 5.695}, "sites": [["Sc", "2a", 0, 0, 0], ["Co", "4l", 0, 0.5, 0.2654], ["Co", "8n", 0, 0.1717, 0.2566], ["Ga", "2d", 0, 0, 0.5], ["Ga", "4i", 0, 0.3363, 0], ["Ga", "4j", 0, 0.3348, 0.5]], "relaxed_in": "r²SCAN", "starting_structure": "a calculated one from the Alexandria database"}, "values": {"plasma_frequency_eV": 3.52, "rms_fermi_velocity_1e5_m_per_s": 4.37, "resistivity_times_mean_free_path_1e-16_ohm_m2": 18.3, "lowest_plasma_frequency_eV": 2.36, "highest_plasma_frequency_eV": 4.24, "resistivity_times_mean_free_path_along_best_axis_1e-16_ohm_m2": 12.8, "resistivity_times_mean_free_path_along_worst_axis_1e-16_ohm_m2": 36.4}, "ground_state": {"method": "r²SCAN", "program": "dft", "energy_above_hull_meV_per_atom": 39, "magnetic_order": "antiferromagnetic"}, "notes_on_the_results": {"notes": ["The plasma frequency is 4.24 eV along a, 3.69 along b and 2.36 along c, with a root mean square of 3.52. On their own k-mesh, these sums have 0.30 states per eV and atom at the Fermi level.", "The resistivity times λ is 12.8 × 10⁻¹⁶ Ω m² along a, 17.2 along b and 36.4 along c, with a harmonic mean of 18.3."]}, "run_times": {"this_property": ["r²SCAN single point with band energies, 3 runs (12 atoms, 576 k-points, spin-polarised): from 38 s (bands at 99 k-points) to 66 s (bands at 320 k-points) on 16 vCPUs (AMD EPYC), summing to 2.4 min.", "BoltzTraP2, band interpolation and Boltzmann transport, 2 runs (12 atoms, 10 bands): 7 s (99 irreducible k-points) and 7 s (240 irreducible k-points) on 4 vCPUs (AMD EPYC).", "Together these used 39 vCPU-minutes."]}}